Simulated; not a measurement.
{"material": "amorphous SiO₂/largely crystalline HfO₂ with an oxide layer of Lu", "family": "dipole layers between amorphous silica and largely crystalline hafnia", "design": {"dopant": "Lu", "codopant": null, "share": 50}, "added_cations_1e14_per_cm2": {"Lu": 7.26}, "method": "Learned potentials made this structure. NEP89 quenched the two films, and PET-MAD relaxed them, and then, with every mass set to 25 u, melted the middle of the stack at 5000 K, held it at 3200 K for 4.5 ps, cooled it to 1400 K in 9 ps and then to 100 K, and relaxed it. r²SCAN at 500 eV (PAW, Γ point, dipole correction) then relaxed it for up to 12 steps, towards 0.12 eV/Å. Atoms tagged 0 stayed where the potentials put them, and those tagged 2 moved as one body. The undoped stacks' and crystalline oxides' values were calculated beforehand in the DFT code, with the same PAW files. A threshold shift is the vacuum step of a blank, which is the same stack with a layer of HfO₂, less this stack's.", "check_against_measurements": "This method missed its check: for six elements, differences between mean shifts were 0.32 V off, where 0.25 was allowed and predicting no change gives 0.44. That supports a large change's direction, and not its size. The other quantities are unchecked. No measured shift was compared for Lu.", "limits": "There is no silicon channel, gate metal or fixed charge, and the layer was put at the interface by hand. The potentials have no explicit long-range electrostatics. PET-MAD's energies favour large dipoles more than r²SCAN's do, so it probably exaggerates differences between layers. The slab's free faces can set its gap. The melt's height is fixed by an assumed volume for each oxide, which the added thickness mostly repeats.", "note": "This is one small glass. Its step scatters from glass to glass by 0.6 to 1.2 V, depending on the layer, so only the mean of many is a prediction. A state's shares are as the DFT code divides it among the atoms, and another division would give other shares.", "zero_of_the_shifts": "The blank only adds HfO₂ to HfO₂, which should shift nothing, yet its vacuum step lies 0.26 ± 0.05 V from that of the stack with no layer, for an unknown cause. So the zero of these shifts is unsure by about that much, and those from the blank were mostly more negative than the measured ones. This layer's mean shift is negative from the blank and positive from the stack with no layer, so the calculation doesn't show which way it moves a threshold.", "threshold_shift_of_all_cells_V": {"mean": -0.252, "standard_error": 0.076, "cells": 128, "mean_from_the_stack_with_no_layer": 0.013}, "r2SCAN": {"vacuum_step_hafnia_less_silica_eV": -0.579, "slab_gap_eV": 4.007, "highest_filled_state_shares": {"O": 0.95, "Si": 0.0, "Hf": 0.05, "Lu": 0.0}, "lowest_empty_state_shares": {"O": 0.68, "Si": 0.13, "Hf": 0.08, "Lu": 0.11}, "threshold_shift_V": -0.447, "largest_force_left_eV_per_angstrom": 0.091, "dopants": {"Lu": {"effective_coordination_number": 5.31, "oxygen_bond_angstrom": 2.218, "share_of_its_oxygens_on_Si": 0.57, "share_of_its_oxygens_on_Hf": 0.46}}, "Si_O_Si_bridges": 39, "oxygens_on_one_Si": 18, "O_O_bonds": 0}, "structure_from_the_learned_potentials": {"cell_angstrom": [10.5, 10.5, 29.0], "elements": "O Si O Si O O O O O O Si O Si O O O O Si O Si O O O Si O O Si O O O O Si Si Si O O Si O Si O O O O O O O Si Si Si O Si O Si Si O Si O O O O Si O Si Si O O O O O O Si O O Hf O O O O O O O Hf O O Hf O O Hf Hf Hf Hf O O O O O Hf O O O O O Hf O Hf Hf Hf O Hf O Hf Hf O O O Hf O Hf Hf O O O O Hf O O O O O O Hf O O Hf O O Hf O O Hf Hf O O O O O O O O Lu Lu Lu Lu Lu O Lu O O Lu O O Lu O O", "tags": "10001100010110110101101110011001111100011100111000100111100001000000010011211212221112221112221121211221212112211211211221221222211222112112221111111111111111111111", "positions_angstrom": [[0.711, 3.396, 10.403], [8.499, 0.38, 6.467], [6.005, 5.307, 8.059], [9.253, 5.872, 7.002], [7.095, 2.049, 11.982], [7.11, 3.794, 9.848], [2.183, 1.842, 8.248], [8.112, 10.235, 7.91], [0.698, 2.908, 6.328], [6.306, 8.961, 9.314], [9.8, 2.844, 7.175], [10.277, 8.345, 10.309], [0.97, 2.009, 9.434], [5.594, 0.103, 7.441], [3.947, 5.917, 10.974], [6.936, 9.858, 11.723], [1.512, 9.627, 7.916], [6.615, 8.505, 10.832], [10.091, 1.973, 8.511], [9.286, 7.169, 9.898], [4.572, 3.749, 10.031], [7.318, 10.379, 5.455], [6.543, 1.01, 9.742], [4.5, 4.498, 11.488], [7.524, 2.935, 14.818], [7.854, 5.862, 6.17], [1.434, 7.113, 6.153], [2.914, 8.186, 14.839], [2.944, 8.327, 9.871], [1.994, 0.681, 5.887], [9.397, 4.352, 7.541], [0.906, 1.658, 15.135], [3.981, 7.103, 15.436], [8.185, 4.538, 18.674], [1.138, 0.194, 15.908], [5.18, 8.021, 11.445], [5.011, 2.874, 6.252], [5.503, 6.865, 5.952], [4.252, 7.87, 5.96], [7.821, 7.418, 10.702], [5.282, 0.178, 15.252], [1.364, 0.951, 10.607], [9.069, 6.907, 8.266], [4.816, 9.271, 5.244], [0.569, 3.098, 15.81], [2.481, 7.651, 12.173], [7.318, 3.544, 11.429], [2.5, 8.381, 8.308], [2.096, 2.129, 6.643], [8.59, 2.023, 6.445], [3.68, 7.494, 11.126], [5.71, 4.23, 5.671], [5.738, 3.947, 8.936], [10.323, 4.474, 11.31], [8.837, 3.899, 11.923], [6.244, 0.816, 11.34], [9.905, 5.741, 10.43], [1.685, 7.072, 7.772], [0.053, 6.23, 6.034], [9.991, 10.393, 6.161], [1.025, 9.971, 6.386], [3.632, 3.754, 12.567], [6.66, 10.376, 8.623], [6.28, 5.552, 6.458], [3.852, 8.416, 7.427], [5.303, 1.534, 5.37], [3.381, 3.003, 6.218], [5.571, 2.79, 7.797], [1.128, 8.597, 5.558], [0.49, 4.829, 12.75], [5.718, 0.02, 5.818], [2.946, 6.941, 5.467], [4.484, 10.409, 20.071], [1.018, 9.525, 18.1], [6.383, 9.177, 21.936], [4.52, 4.947, 20.103], [8.312, 5.358, 20.102], [6.38, 3.93, 21.938], [9.924, 0.433, 18.044], [8.133, 3.604, 23.748], [8.133, 8.856, 23.749], [4.631, 5.045, 22.231], [8.009, 5.465, 15.044], [1.141, 10.498, 19.979], [6.436, 1.715, 15.94], [9.881, 9.179, 21.933], [1.139, 1.162, 23.696], [8.131, 10.293, 22.223], [9.01, 6.829, 16.098], [3.08, 6.245, 19.504], [9.776, 9.73, 14.899], [9.885, 1.204, 21.742], [4.633, 1.162, 23.695], [2.879, 3.932, 21.938], [2.861, 10.45, 17.983], [7.643, 7.885, 17.26], [4.633, 10.292, 22.224], [8.343, 8.29, 14.724], [1.13, 3.602, 23.756], [1.135, 5.614, 20.001], [3.108, 5.743, 15.149], [6.382, 6.455, 21.746], [2.881, 7.708, 23.328], [1.195, 2.584, 19.626], [2.881, 2.455, 23.323], [2.853, 1.48, 19.5], [9.882, 2.458, 23.324], [4.71, 2.394, 19.917], [9.941, 6.532, 19.673], [1.127, 8.855, 23.75], [1.132, 5.043, 22.231], [10.018, 1.629, 19.665], [3.305, 2.596, 17.824], [2.884, 1.208, 21.736], [5.032, 3.372, 15.821], [4.914, 3.826, 18.464], [4.628, 3.602, 23.752], [8.313, 9.608, 18.099], [4.28, 8.982, 18.513], [9.885, 3.927, 21.937], [8.125, 1.165, 23.693], [2.422, 1.985, 14.544], [1.138, 6.415, 23.7], [1.13, 10.295, 22.223], [8.1, 0.206, 19.944], [2.886, 6.458, 21.744], [2.88, 9.183, 21.941], [9.881, 6.454, 21.746], [8.134, 6.414, 23.701], [6.287, 2.027, 17.899], [6.161, 0.975, 19.613], [6.38, 1.205, 21.737], [4.633, 8.852, 23.749], [6.383, 7.706, 23.328], [6.211, 9.844, 18.257], [3.497, 5.191, 17.781], [9.882, 7.71, 23.325], [8.761, 3.057, 18.987], [4.505, 7.594, 19.756], [6.38, 2.457, 23.321], [8.134, 5.044, 22.228], [4.632, 6.412, 23.705], [2.213, 7.943, 18.5], [7.912, 0.026, 16.176], [9.276, 5.571, 17.887], [6.109, 4.504, 12.155], [9.809, 8.409, 19.067], [5.442, 6.852, 14.734], [10.247, 8.619, 16.537], [2.857, 1.745, 12.164], [1.437, 6.755, 13.875], [2.827, 3.792, 16.127], [6.46, 8.782, 15.661], [9.559, 4.05, 14.445], [2.474, 10.385, 12.968], [6.125, 4.699, 14.547], [4.552, 7.989, 16.727], [10.153, 1.234, 14.187], [3.154, 10.309, 14.907], [6.744, 4.636, 18.017], [0.067, 5.894, 15.239], [1.146, 9.331, 11.608], [0.278, 8.708, 13.526], [4.713, 0.973, 11.704]]}, "structure_after_r2SCAN": {"cell_angstrom": [10.5, 10.5, 29.0], "elements": "O Si O Si O O O O O O Si O Si O O O O Si O Si O O O Si O O Si O O O O Si Si Si O O Si O Si O O O O O O O Si Si Si O Si O Si Si O Si O O O O Si O Si Si O O O O O O Si O O Hf O O O O O O O Hf O O Hf O O Hf Hf Hf Hf O O O O O Hf O O O O O Hf O Hf Hf Hf O Hf O Hf Hf O O O Hf O Hf Hf O O O O Hf O O O O O O Hf O O Hf O O Hf O O Hf Hf O O O O O O O O Lu Lu Lu Lu Lu O Lu O O Lu O O Lu O O", "tags": "10001100010110110101101110011001111100011100111000100111100001000000010011211212221112221112221121211221212112211211211221221222211222112112221111111111111111111111", "positions_angstrom": [[0.736, 3.441, 10.307], [8.499, 0.38, 6.467], [6.005, 5.307, 8.059], [9.253, 5.872, 7.002], [7.183, 2.036, 11.922], [7.128, 3.771, 9.791], [2.183, 1.842, 8.248], [8.112, 10.235, 7.91], [0.698, 2.908, 6.328], [6.311, 8.962, 9.315], [9.8, 2.844, 7.175], [10.256, 8.409, 10.183], [0.973, 2.028, 9.407], [5.594, 0.103, 7.441], [4.005, 5.923, 10.887], [6.958, 9.865, 11.711], [1.512, 9.627, 7.916], [6.62, 8.505, 10.833], [10.091, 1.973, 8.511], [9.28, 7.198, 9.875], [4.555, 3.721, 10.0], [7.318, 10.379, 5.455], [6.55, 1.019, 9.721], [4.509, 4.5, 11.433], [7.32, 2.91, 14.607], [7.854, 5.862, 6.17], [1.434, 7.113, 6.153], [2.635, 8.146, 14.728], [2.969, 8.351, 9.855], [1.994, 0.681, 5.887], [9.397, 4.352, 7.541], [0.635, 1.601, 14.835], [3.766, 7.043, 15.146], [7.903, 4.44, 18.262], [0.818, 0.147, 15.601], [5.171, 8.051, 11.443], [5.011, 2.874, 6.252], [5.503, 6.865, 5.952], [4.252, 7.87, 5.96], [7.828, 7.42, 10.698], [5.051, 0.108, 14.981], [1.347, 0.975, 10.577], [9.069, 6.907, 8.266], [4.816, 9.271, 5.244], [0.306, 3.014, 15.557], [2.438, 7.574, 12.083], [7.336, 3.533, 11.368], [2.5, 8.381, 8.308], [2.096, 2.129, 6.643], [8.59, 2.023, 6.445], [3.69, 7.485, 11.103], [5.71, 4.23, 5.671], [5.738, 3.947, 8.936], [10.346, 4.488, 11.225], [8.852, 3.921, 11.828], [6.282, 0.825, 11.317], [9.95, 5.797, 10.406], [1.685, 7.072, 7.772], [0.053, 6.23, 6.034], [9.991, 10.393, 6.161], [1.025, 9.971, 6.386], [3.682, 3.771, 12.555], [6.66, 10.376, 8.623], [6.28, 5.552, 6.458], [3.852, 8.416, 7.427], [5.303, 1.534, 5.37], [3.381, 3.003, 6.218], [5.571, 2.79, 7.797], [1.128, 8.597, 5.558], [0.516, 4.78, 12.656], [5.718, 0.02, 5.818], [2.946, 6.941, 5.467], [4.18, 10.285, 19.679], [0.762, 9.411, 17.725], [6.088, 9.048, 21.535], [4.231, 4.812, 19.706], [8.014, 5.228, 19.703], [6.086, 3.802, 21.537], [9.661, 0.326, 17.688], [7.838, 3.476, 23.348], [7.838, 8.727, 23.348], [4.336, 4.916, 21.83], [7.787, 5.439, 14.702], [0.895, 10.37, 19.577], [6.218, 1.639, 15.64], [9.587, 9.05, 21.532], [0.844, 1.033, 23.295], [7.836, 10.164, 21.822], [8.768, 6.791, 15.755], [2.804, 6.117, 19.124], [9.506, 9.699, 14.564], [9.59, 1.075, 21.341], [4.338, 1.033, 23.294], [2.584, 3.803, 21.537], [2.622, 10.317, 17.516], [7.383, 7.799, 16.896], [4.338, 10.163, 21.823], [8.108, 8.237, 14.35], [0.835, 3.473, 23.355], [0.85, 5.49, 19.604], [2.911, 5.686, 14.832], [6.087, 6.326, 21.345], [2.586, 7.579, 22.927], [0.916, 2.456, 19.268], [2.586, 2.326, 22.922], [2.57, 1.358, 19.104], [9.587, 2.329, 22.923], [4.421, 2.26, 19.526], [9.661, 6.401, 19.287], [0.833, 8.726, 23.349], [0.837, 4.914, 21.83], [9.727, 1.539, 19.281], [2.992, 2.492, 17.452], [2.59, 1.08, 21.335], [4.768, 3.253, 15.568], [4.637, 3.692, 18.073], [4.333, 3.474, 23.351], [8.063, 9.503, 17.745], [4.016, 8.843, 18.174], [9.59, 3.798, 21.536], [7.83, 1.036, 23.292], [2.174, 1.933, 14.3], [0.843, 6.286, 23.299], [0.836, 10.166, 21.822], [7.826, 0.093, 19.568], [2.592, 6.329, 21.343], [2.586, 9.054, 21.54], [9.587, 6.325, 21.345], [7.839, 6.285, 23.3], [6.054, 1.935, 17.578], [5.873, 0.839, 19.238], [6.085, 1.076, 21.336], [4.338, 8.723, 23.348], [6.088, 7.577, 22.927], [5.941, 9.736, 17.881], [3.234, 5.09, 17.401], [9.587, 7.582, 22.924], [8.5, 2.961, 18.558], [4.222, 7.463, 19.417], [6.085, 2.328, 22.92], [7.839, 4.915, 21.828], [4.337, 6.283, 23.304], [1.964, 7.824, 18.114], [7.684, -0.038, 15.824], [8.992, 5.471, 17.498], [6.12, 4.488, 12.052], [9.55, 8.277, 18.689], [5.185, 6.824, 14.348], [9.971, 8.568, 16.18], [2.866, 1.73, 12.112], [1.22, 6.72, 13.694], [2.537, 3.739, 15.78], [6.22, 8.718, 15.306], [9.333, 3.997, 14.227], [2.518, 10.323, 12.82], [5.878, 4.653, 14.378], [4.417, 7.841, 16.435], [9.927, 1.209, 13.824], [2.93, 10.259, 14.85], [6.466, 4.54, 17.584], [-0.139, 5.821, 15.032], [1.157, 9.329, 11.489], [0.126, 8.682, 13.272], [4.768, 1.038, 11.691]]}, "run_times": ["melt and quench of 2 cells with the learned potential PET-MAD, 64 runs (164 atoms): 2,737 to 4,659 s each on 4 vCPUs (AMD EPYC, Intel Xeon).", "r²SCAN relaxation, 128 runs (164 atoms): 130 to 1,307 s each on 16 vCPUs (AMD EPYC, Intel Xeon).", "HSE06 single point, 4 runs (164 atoms): 473 to 563 s each on 16 vCPUs (AMD EPYC)."]}